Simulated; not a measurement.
{"formula": "InAsS3", "space_group": "Cmc2_1", "property": "point defect", "of": {"defect": "S on In's site"}, "method": {"name": "r²SCAN+rVV10 supercell at one k-point, searched from several starting structures in PBEsol, corrected for its size, and set against HSE06's band edges", "program": "VASP 6.6.1, with our DFT code for the band edges and the permittivity, and pydefect 0.10.1 for the correction"}, "notes": ["Charges from +3 to +1 were calculated, in a supercell of 50 atoms whose images lie 9.7 Å apart. There, at one mean-value k-point, away from Γ, VASP relaxed ten defect structures with PBEsol, and then, with r²SCAN+rVV10, the best at each charge that the defect held. A relaxation stops, often at its first step in the second functional, once it is predicted to gain under 4 meV more in the first or 8 meV in the second, and that gain is counted. One that runs out of steps may have up to 50 meV left. The size correction (after Kumagai and Oba) uses a static permittivity of 8 to 96 by axis.", "Only the nearest neighbours are listed, so longer bonds may be left out.", "The remaining notes are on the crystal's structure and ground state.", "The gap in r²SCAN+rVV10 is typically 20 to 30% too narrow, by our tests."], "caution": "Some of these results are doubtful; see the notes after them.", "structure": {"cell": {"a": 3.692, "b": 18.704, "c": 6.313}, "sites": [["In", "4a", 0, 0.164, 0], ["As", "4a", 0, 0.3546, 0.001], ["S", "4a", 0, 0.0803, 0.3419], ["S", "4a", 0, 0.2505, 0.6501], ["S", "4a", 0, 0.4137, 0.3225]], "relaxed_in": "r²SCAN+rVV10", "starting_structure": "a calculated one from the Alexandria database"}, "values": {"host_band_gap_eV": 1.5, "stable_charges": [1, 0], "further_charges_may_be_stable": true, "transition_levels": [{"charges": "+1/0", "above_valence_band_eV": 1.49, "below_conduction_band_eV": 0.01, "kind": "shallow donor"}], "formation_energy_with_fermi_level_at_valence_band_top_eV": {"+1": 0.34, "0": 1.83}, "formation_energy_with_fermi_level_in_mid_gap_eV": 1.09, "growth_for_these_energies": {"favours_the_defect": "most", "chemical_potentials_from_elements_at_0_K_eV": {"S": 0.0, "In": -1.93}, "in_equilibrium_with": ["the phases into which the crystal would decompose, in its place", "elemental S", "solid In₂S₃ from the Materials Project"]}, "opposite_growth": {"chemical_potentials_from_elements_at_0_K_eV": {"S": -0.21, "In": -1.62}, "in_equilibrium_with": ["the phases into which the crystal would decompose, in its place", "solid As₂S₃ from the Materials Project", "solid In₂S₃ from the Materials Project", "solid As₄S₄ from the Materials Project"], "adds_to_formation_energy_eV": 0.52}}, "ground_state": {"method": "r²SCAN+rVV10", "program": "our DFT code", "energy_above_hull_meV_per_atom": 40, "magnetic_order": "none"}, "notes_on_the_results": {"notes": ["Aligned by the mean electrostatic potential, HSE06's valence-band top lies 0.21 eV below r²SCAN+rVV10's, and its conduction-band bottom 0.17 eV above r²SCAN+rVV10's, whose gap is 1.12 eV with the supercell's settings. Unless it is said below, a deep level stays put while those edges move, so its depth changes by that edge's shift.", "The level (+1/0) is shallow: no supercell had that charge, and a hydrogen-like model with a calculated band mass of 0.43 free-electron masses binds it by under 0.01 eV.", "At a charge of +1, it has 3 S at 2.03 to 2.15 Å, where In had 6 S at 2.60 to 2.74 Å (of which 3 S are now 3.33 to 3.51 Å away), and lies 0.8 Å off the site.", "These energies put the crystal 40 meV per atom above its competing phases of other formulas, so it is taken as level with them, which narrows the chemical potentials' range or fixes them.", "No run was made at a charge of 0, so a deeper state there isn't ruled out. No run was made at a negative charge, since the search stops where PBEsol shows no level of the defect's own for more electrons, so such a state isn't ruled out."], "on_the_method": {"known_error": "This sort of defect wasn't checked systematically, but donors' levels deeper than 0.1 eV were 0.4 eV from measured ones on average, and anion vacancies' 0.6 eV; formation energies were 0.5 eV off for Schottky and Frenkel pairs, nearly all in halides, and a like calculation of neutral oxygen vacancies was 0.8 eV off."}}, "run_times": {"this_property": ["Our DFT code, r²SCAN single point, 2 runs (10 atoms): 10 s (40 k-points) and 15 s (200 k-points) on 4 vCPUs (AMD EPYC).", "Our DFT code, r²SCAN single point with band energies, 3 runs (10 atoms, 40 k-points): from 10 s (bands at 8 k-points) to 21 s (bands at 63 k-points) on 4 vCPUs (AMD EPYC), summing to 45 s.", "Our DFT code, HSE06 single point with band energies (10 atoms, 100 k-points, bands at 2 k-points): 2.2 min on 16 vCPUs (Intel Xeon).", "Our DFT code, r²SCAN single point with band energies (10 atoms, 135 k-points, bands at 4 k-points): 17 s on 4 vCPUs (Intel Xeon).", "Our DFT code, r²SCAN DFPT Γ-point phonons, permittivity and Born charges with their ground state (10 atoms, 60 k-points, 240-point k-mesh for the density and further k-points of its own for the field's response): 67 s on 16 vCPUs (Intel Xeon).", "pydefect, finite-size charge corrections, 12 runs: 2 to 4 s each on 4 vCPUs, summing to 31 s.", "Its runs, timed or not, include those on the perfect crystal, and any on an element, but not those behind its hull of competing phases."]}}